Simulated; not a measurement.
{"formula": "Zn4Si2O7(OH)2·H2O", "space_group": "Imm2", "property": "infrared spectrum", "method": {"name": "r²SCAN, from the harmonic vibrations at Γ and the Born charges", "program": "dft", "known_error": "In our tests of r²SCAN on 200 measured infrared and Raman lines of 41 crystals, half of the frequencies were within 1.6% and nine in ten within 7%, soft ones worst, but no intensity was compared with a measurement."}, "notes": ["By symmetry, the optical modes are 11A2, seen in Raman spectra alone; and 17A1 + 15B1 + 14B2, seen in both Raman and infrared spectra.", "Only a few kinds of bond are examined in naming a mode's motion, so it may also stretch others.", "The lines are at their harmonic, transverse frequencies. Stability away from Γ wasn't calculated. Intensities are areas, averaged over directions and for a mole of the formula as it's written. A relative one has the largest as 100, and is null where symmetry forbids the line. Brackets give the direction of the field that is absorbed. Only the main shares of the kinetic energy are given.", "Harmonic stretches of bonds to H lie several per cent above the real ones.", "The remaining notes are on the crystal's structure and ground state.", "The gap in r²SCAN is typically 20 to 30% too narrow, by our tests."], "caution": "Some of these results are doubtful; see the notes after them.", "values": {"infrared_active_lines": 46, "strongest_line_cm-1": 929, "its_intensity_km_per_mol": 1512, "total_intensity_km_per_mol": 10704, "highest_polar_longitudinal_frequency_cm-1": 3727, "lines": [{"frequency_cm-1": 67, "symmetry": "B1 (∥ a)", "relative_intensity": 0, "raman_active": true, "kinetic_energy": "O 80%, H 17%", "motion": "shifts H₂O groups"}, {"frequency_cm-1": 72, "symmetry": "B2 (∥ b)", "relative_intensity": 1, "raman_active": true, "kinetic_energy": "O 91%", "motion": "shifts H₂O groups"}, {"frequency_cm-1": 80, "symmetry": "A2", "relative_intensity": null, "raman_active": true, "kinetic_energy": "Zn 86%"}, {"frequency_cm-1": 106, "symmetry": "B1 (∥ a)", "relative_intensity": 0, "raman_active": true, "kinetic_energy": "O 51%, Zn 44%"}, {"frequency_cm-1": 111, "symmetry": "A1 (∥ c)", "relative_intensity": 1, "raman_active": true, "kinetic_energy": "O 82%"}, {"frequency_cm-1": 122, "symmetry": "A2", "relative_intensity": null, "raman_active": true, "kinetic_energy": "O 74%, Zn 15%", "motion": "turns Si₂O₇ groups"}, {"frequency_cm-1": 131, "symmetry": "B1 (∥ a)", "relative_intensity": 0, "raman_active": true, "kinetic_energy": "O 81%", "motion": "shifts OH groups"}, {"frequency_cm-1": 132, "symmetry": "B2 (∥ b)", "relative_intensity": 3, "raman_active": true, "kinetic_energy": "Zn 55%, O 31%"}, {"frequency_cm-1": 133, "symmetry": "A2", "relative_intensity": null, "raman_active": true, "kinetic_energy": "Zn 87%"}, {"frequency_cm-1": 138, "symmetry": "A1 (∥ c)", "relative_intensity": 0, "raman_active": true, "kinetic_energy": "O 74%, Zn 21%"}, {"frequency_cm-1": 156, "symmetry": "B1 (∥ a)", "relative_intensity": 0, "raman_active": true, "kinetic_energy": "O 87%"}, {"frequency_cm-1": 165, "symmetry": "B2 (∥ b)", "relative_intensity": 3, "raman_active": true, "kinetic_energy": "Zn 70%"}, {"frequency_cm-1": 167, "symmetry": "A1 (∥ c)", "relative_intensity": 0, "raman_active": true, "kinetic_energy": "Zn 68%, O 28%"}, {"frequency_cm-1": 169, "symmetry": "A2", "relative_intensity": null, "raman_active": true, "kinetic_energy": "Zn 82%, O 18%"}, {"frequency_cm-1": 189, "symmetry": "B1 (∥ a)", "relative_intensity": 0, "raman_active": true, "kinetic_energy": "Zn 81%"}, {"frequency_cm-1": 205, "symmetry": "A1 (∥ c)", "relative_intensity": 0, "raman_active": true, "kinetic_energy": "Zn 74%, O 22%"}, {"frequency_cm-1": 216, "symmetry": "A1 (∥ c)", "relative_intensity": 4, "raman_active": true, "kinetic_energy": "O 91%"}, {"frequency_cm-1": 219, "symmetry": "B2 (∥ b)", "relative_intensity": 10, "raman_active": true, "kinetic_energy": "Zn 57%, O 40%"}, {"frequency_cm-1": 231, "symmetry": "B1 (∥ a)", "relative_intensity": 2, "raman_active": true, "kinetic_energy": "H 59%, Zn 27%"}, {"frequency_cm-1": 249, "symmetry": "B1 (∥ a)", "relative_intensity": 19, "raman_active": true, "kinetic_energy": "O 53%, Zn 39%"}, {"frequency_cm-1": 275, "symmetry": "B2 (∥ b)", "relative_intensity": 4, "raman_active": true, "kinetic_energy": "O 83%", "motion": "bends Si₂O₇ groups"}, {"frequency_cm-1": 276, "symmetry": "A1 (∥ c)", "relative_intensity": 21, "raman_active": true, "kinetic_energy": "O 63%, Zn 30%"}, {"frequency_cm-1": 322, "symmetry": "A1 (∥ c)", "relative_intensity": 3, "raman_active": true, "kinetic_energy": "O 83%", "motion": "bends Si₂O₇ groups"}, {"frequency_cm-1": 341, "symmetry": "A2", "relative_intensity": null, "raman_active": true, "kinetic_energy": "H 89%", "motion": "turns H₂O groups"}, {"frequency_cm-1": 362, "symmetry": "B2 (∥ b)", "relative_intensity": 0, "raman_active": true, "kinetic_energy": "O 42%, Si 34%, Zn 23%"}, {"frequency_cm-1": 379, "symmetry": "B1 (∥ a)", "relative_intensity": 13, "raman_active": true, "kinetic_energy": "O 61%, H 22%, Zn 15%", "motion": "shifts OH groups"}, {"frequency_cm-1": 391, "symmetry": "A2", "relative_intensity": null, "raman_active": true, "kinetic_energy": "O 55%, Si 36%", "motion": "bends Si₂O₇ groups"}, {"frequency_cm-1": 394, "symmetry": "A1 (∥ c)", "relative_intensity": 0, "raman_active": true, "kinetic_energy": "O 72%, Zn 24%", "motion": "shifts OH groups"}, {"frequency_cm-1": 430, "symmetry": "B2 (∥ b)", "relative_intensity": 23, "raman_active": true, "kinetic_energy": "O 52%, Si 40%", "motion": "bends Si₂O₇ groups"}, {"frequency_cm-1": 434, "symmetry": "B1 (∥ a)", "relative_intensity": 4, "raman_active": true, "kinetic_energy": "O 70%, Si 17%", "motion": "stretches Zn–O"}, {"frequency_cm-1": 454, "symmetry": "A1 (∥ c)", "relative_intensity": 3, "raman_active": true, "kinetic_energy": "O 83%", "motion": "bends Si₂O₇ groups"}, {"frequency_cm-1": 507, "symmetry": "A2", "relative_intensity": null, "raman_active": true, "kinetic_energy": "O 82%", "motion": "bends Si₂O₇ groups"}, {"frequency_cm-1": 519, "symmetry": "A2", "relative_intensity": null, "raman_active": true, "kinetic_energy": "O 86%", "motion": "shifts OH groups"}, {"frequency_cm-1": 520, "symmetry": "B2 (∥ b)", "relative_intensity": 10, "raman_active": true, "kinetic_energy": "O 69%, H 19%", "motion": "shifts OH groups"}, {"frequency_cm-1": 553, "symmetry": "A1 (∥ c)", "relative_intensity": 30, "raman_active": true, "kinetic_energy": "O 62%, Si 33%", "motion": "bends Si₂O₇ groups"}, {"frequency_cm-1": 556, "symmetry": "B1 (∥ a)", "relative_intensity": 11, "raman_active": true, "kinetic_energy": "O 70%, H 26%", "motion": "stretches Zn–O"}, {"frequency_cm-1": 566, "symmetry": "B2 (∥ b)", "relative_intensity": 44, "raman_active": true, "kinetic_energy": "H 67%, O 28%", "motion": "turns H₂O groups"}, {"frequency_cm-1": 574, "symmetry": "B1 (∥ a)", "relative_intensity": 34, "raman_active": true, "kinetic_energy": "O 68%, H 25%", "motion": "bends Si₂O₇ groups"}, {"frequency_cm-1": 593, "symmetry": "A2", "relative_intensity": null, "raman_active": true, "kinetic_energy": "O 90%", "motion": "bends Si₂O₇ groups"}, {"frequency_cm-1": 601, "symmetry": "B1 (∥ a)", "relative_intensity": 2, "raman_active": true, "kinetic_energy": "O 51%, H 38%", "motion": "stretches Zn–O"}, {"frequency_cm-1": 609, "symmetry": "B2 (∥ b)", "relative_intensity": 3, "raman_active": true, "kinetic_energy": "O 76%", "motion": "bends Si₂O₇ groups"}, {"frequency_cm-1": 672, "symmetry": "A1 (∥ c)", "relative_intensity": 13, "raman_active": true, "kinetic_energy": "O 52%, Si 48%", "motion": "stretches Si–O symmetrically"}, {"frequency_cm-1": 766, "symmetry": "A1 (∥ c)", "relative_intensity": 9, "raman_active": true, "kinetic_energy": "H 96%", "motion": "turns OH groups"}, {"frequency_cm-1": 861, "symmetry": "B2 (∥ b)", "relative_intensity": 39, "raman_active": true, "kinetic_energy": "O 89%", "motion": "stretches Si–O symmetrically"}, {"frequency_cm-1": 926, "symmetry": "A2", "relative_intensity": null, "raman_active": true, "kinetic_energy": "H 84%", "motion": "turns OH groups"}, {"frequency_cm-1": 929, "symmetry": "B1 (∥ a)", "relative_intensity": 100, "raman_active": true, "kinetic_energy": "O 60%, Si 40%", "motion": "stretches Si–O antisymmetrically"}, {"frequency_cm-1": 935, "symmetry": "A1 (∥ c)", "relative_intensity": 3, "raman_active": true, "kinetic_energy": "O 74%, Si 26%", "motion": "stretches Si–O symmetrically"}, {"frequency_cm-1": 938, "symmetry": "A1 (∥ c)", "relative_intensity": 96, "raman_active": true, "kinetic_energy": "O 59%, Si 41%", "motion": "stretches Si–O antisymmetrically"}, {"frequency_cm-1": 941, "symmetry": "B2 (∥ b)", "relative_intensity": 17, "raman_active": true, "kinetic_energy": "O 60%, Si 38%", "motion": "stretches Si–O antisymmetrically"}, {"frequency_cm-1": 984, "symmetry": "A2", "relative_intensity": null, "raman_active": true, "kinetic_energy": "O 56%, Si 37%", "motion": "stretches Si–O antisymmetrically"}, {"frequency_cm-1": 999, "symmetry": "B2 (∥ b)", "relative_intensity": 13, "raman_active": true, "kinetic_energy": "H 89%", "motion": "turns OH groups"}, {"frequency_cm-1": 1085, "symmetry": "B2 (∥ b)", "relative_intensity": 41, "raman_active": true, "kinetic_energy": "O 82%, Si 17%", "motion": "stretches Si–O antisymmetrically"}, {"frequency_cm-1": 1662, "symmetry": "A1 (∥ c)", "relative_intensity": 13, "raman_active": true, "kinetic_energy": "H 92%", "motion": "bends H₂O groups"}, {"frequency_cm-1": 3643, "symmetry": "A1 (∥ c)", "relative_intensity": 43, "raman_active": true, "kinetic_energy": "H 96%", "motion": "stretches O–H symmetrically"}, {"frequency_cm-1": 3682, "symmetry": "B1 (∥ a)", "relative_intensity": 2, "raman_active": true, "kinetic_energy": "H 94%", "motion": "stretches O–H"}, {"frequency_cm-1": 3698, "symmetry": "B1 (∥ a)", "relative_intensity": 56, "raman_active": true, "kinetic_energy": "H 93%", "motion": "stretches O–H antisymmetrically"}, {"frequency_cm-1": 3725, "symmetry": "A1 (∥ c)", "relative_intensity": 13, "raman_active": true, "kinetic_energy": "H 94%", "motion": "stretches O–H"}]}, "structure": {"cell": {"a": 8.423, "b": 10.719, "c": 5.089}, "sites": [["Zn", "8e", 0.2029, 0.1623, 0], ["H", "4c", 0.3778, 0, 0.1736], ["H", "4c", 0.411, 0, 0.6481], ["Si", "4d", 0, 0.1465, 0.507], ["O", "2a", 0, 0, 0.5937], ["O", "2b", 0, 0.5, 0.0269], ["O", "4c", 0.3042, 0, 0.0276], ["O", "4d", 0, 0.165, 0.191], ["O", "8e", 0.1599, 0.2061, 0.6343]], "relaxed_in": "r²SCAN", "starting_structure": "a measured one from the Crystallography Open Database"}, "ground_state": {"method": "r²SCAN", "program": "dft", "energy_above_hull_meV_per_atom": 14, "magnetic_order": "none"}, "notes_on_the_results": {"notes": ["The second strongest line, at 938 cm⁻¹, is 96% as strong as the strongest, so a small error could make them change places.", "The Born charges, as means over directions and each element's atoms, are 2.06 for Zn, 0.44 for H, 3.12 for Si and −1.62 for O. A line's dipole needn't follow from the mean Born charges, since their principal values run from −3.18 to −0.80 for O."]}, "run_times": {"this_property": ["r²SCAN DFPT Γ-point phonons, permittivity and Born charges with their ground state (20 atoms, 45 k-points, further k-points of its own for the field's response): 1.9 min on 4 vCPUs (Intel Xeon 6975P-C)."]}}